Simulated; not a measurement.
{"formula": "PbAcAgS3", "space_group": "P2_1/m", "property": "orbital make-up of the electronic states", "method": {"name": "r²SCAN+rVV10, with Löwdin's projections of the states", "program": "our DFT code", "known_error": "In our tests on 61 crystals, our DFT code and VASP agreed within 0.05 eV on a centre and 1 point on a share nine times in ten, but another choice of orbitals often changes a share by 10 to 60% of itself, and typically moves a centre by 0.1 eV, or by 0.3 for an early metal's d and 0.7 for a metal's p."}, "notes": ["Our DFT code projects the states on free atoms' orbitals, made orthogonal by Löwdin's method, and our own script averages over energy, so counts and shares are approximate.", "A shell's centre is the mean energy of the middle 80% of its filled states, over all its element's atoms, and its marks are the means around their 10% and 90% points. Its count includes its share of the bonds, so a formally empty shell has one too.", "Energies are from the valence-band top, and states are counted down to −12 eV, or −17 for Pb 6s, Pb 6p, Ac 6d and S 3p. A shell may have gaps between its marks, so its centre is a mean and needn't be a level. Weight in a distant band can pull a mark far out, and the centre too.", "The shares of the highest filled and the lowest empty state are means over any states that are degenerate with them. Those within 0.3 eV can differ, since a flatter band nearby can outweigh that state.", "The rest of the states lies in shells that aren't named, such as most elements' outer s, or in no orbital, as between the atoms. Most metals' empty p shells aren't projected on, so their neighbours' counts and shares take in part of that weight.", "The d shell of Ac is wide enough to take in part of the neighbours' states, so its weight in the filled states can be too high.", "The f shell of Ac is empty in the free atom, so its count is mixed in from other states, and its weight in the filled states depends much on the projection.", "These states are calculated without spin–orbit coupling, which would split Pb 6p.", "The remaining notes are on the crystal's structure and ground state.", "r²SCAN+rVV10 puts Cu's and Ag's filled d levels too high, so such a compound's gap is typically 0.6 to 1.1 eV too narrow, and can close.", "With spin–orbit coupling a gap in r²SCAN+rVV10 is usually too narrow, so it needn't be nearer the real one than the gap without."], "values": {"filled_shells": {"Ag 4d": {"electrons_per_atom": 9.8, "centre_eV": -3.47, "lower_mark_eV": -4.4, "upper_mark_eV": -1.4}, "Pb 6s": {"electrons_per_atom": 1.9, "centre_eV": -6.6, "lower_mark_eV": -9.0, "upper_mark_eV": -0.8}, "Pb 6p": {"electrons_per_atom": 1.5, "centre_eV": null, "lower_mark_eV": null, "upper_mark_eV": -1.5}, "Ac 6d": {"electrons_per_atom": 1.8, "centre_eV": null, "lower_mark_eV": null, "upper_mark_eV": -0.8}, "Ac 5f": {"electrons_per_atom": 0.5, "centre_eV": -2.85, "lower_mark_eV": -10.7, "upper_mark_eV": -0.4}, "S 3p": {"electrons_per_atom": 4.7, "centre_eV": -2.06, "lower_mark_eV": -4.5, "upper_mark_eV": -0.4}}, "shares_within_0.3_eV_of_the_valence_band_top_percent": {"S 3p": 71, "Ag 4d": 17, "Pb 6s": 3, "Ac 6d": 3, "Ac 5f": 2, "Pb 6p": 1, "the rest": 2}, "shares_within_0.3_eV_of_the_conduction_band_bottom_percent": {"Ac 6d": 41, "S 3p": 17, "Pb 6p": 12, "Ac 5f": 1, "Ag 4d": 1, "the rest": 27}, "shares_of_the_highest_filled_state_percent": {"S 3p": 73, "Ag 4d": 19, "Ac 5f": 2, "Ac 6d": 2, "Pb 6s": 1, "the rest": 2}, "shares_of_the_lowest_empty_state_percent": {"Ac 6d": 38, "S 3p": 18, "Pb 6p": 9, "Ac 5f": 1, "Ag 4d": 1, "Pb 6s": 1, "the rest": 33}}, "structure": {"cell": {"a": 8.605, "b": 4.104, "c": 9.026, "beta": 102.29}, "sites": [["Ag", "2e", 0.0974, 0.25, 0.0868], ["Pb", "2e", 0.6583, 0.25, 0.6664], ["Ac", "2e", 0.1768, 0.25, 0.7231], ["S", "2e", 0.0918, 0.25, 0.3721], ["S", "2e", 0.5888, 0.25, 0.3463], ["S", "2e", 0.7735, 0.25, 0.0198]], "relaxed_in": "r²SCAN+rVV10", "starting_structure": "a calculated one from the Alexandria database"}, "ground_state": {"method": "r²SCAN+rVV10", "program": "our DFT code", "energy_above_hull_meV_per_atom": 66, "magnetic_order": "none"}, "notes_on_the_results": {"notes": ["Part of Pb 6p lies far down, among the s bands, which pull its lower mark down to −11.9 eV, and can pull its centre too, which comes out at −3.91 eV, so neither is given as a value.", "Part of Ac 6d lies far down, among the s bands, which pull its lower mark down to −12.1 eV, and can pull its centre too, which comes out at −4.03 eV, so neither is given as a value."]}, "run_times": {"this_property": ["Our DFT code, r²SCAN+rVV10 single point with density of states (12 atoms, 54 k-points, 686-point k-mesh for the density of states): 69 s on 16 vCPUs (Intel Xeon)."]}}